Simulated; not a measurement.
{"property": "binding energies and charge levels of a defect pair", "host": "quartz-type GeO₂", "formula": "GeO2", "space_group": "P3_121", "defect": "P on a site of Ge next to Si on a site of Ge", "symbol": "P_Ge–Si_Ge", "method": "The defects' values and the gaps are calculated by DFT, and not measured. The main ones are the hybrid HSE06's, with PBE0's and r²SCAN's beside them where those were obtained. The program is the DFT code, a plane-wave PAW code, at 420 eV, with one mean-value k-point in each supercell. In every functional the cell is held at r²SCAN's lattice, and the host's sites and the distances between them are r²SCAN's. At each charge r²SCAN relaxed many starts in the small cell (sites, bonds made or broken, spins and random moves), and the best of those in the main cell. HSE06 then relaxed the best few at the charges that might be stable, with further starts where a carrier might settle on one atom. PBE0, whose gap is wider, relaxed HSE06's lowest states again. Charged cells have Kumagai and Oba's correction (Phys. Rev. B 89, 195205), by our own code, with the static permittivity. Band edges are the perfect crystal's in the same functional, a hybrid's from a coarse mesh plus r²SCAN's change to a fine one, and they aren't shifted to the measured gap. As a check of the size, r²SCAN's lowest structures were relaxed again in the large cell. There is no spin–orbit coupling, dispersion term or vibrational energy. Each run's spin is collinear and fixed. Open shells with no net spin were tried only on dangling bonds in a covalent crystal, or where some moments had turned over by themselves. Holes on separate anions were mostly tried only with parallel spins, so their net spin is undecided.", "known_error": "Against 60 measured levels of pairs, most of them in Si and none a deep one in an oxide, this method's HSE06 missed by 0.09 eV on average and by at most 0.42, so close levels or spins may be in the wrong order, and 14 of the 60 came out metastable or at or beyond a band's edge. Against 18 measured binding energies HSE06 missed by 0.21 eV on average and by at most 0.74, nearly always binding too strongly. Other functionals' values weren't checked against measurements. Levels in wide-gap oxides and nitrides are probably less sure, since they move with the share of exact exchange. The large cell moved about 95% of r²SCAN's levels and bindings by 0.09 eV or less, though it tends to move a layered host's further. Searching 61 defects again, with three times the random moves, found a lower state in HSE06 for 5 of them, by 0.2 to 0.5 eV, and at 7 of 183 stable charges.", "definitions": "The two parts are nearest neighbours of their kinds of site, except where an atom has left its site and joins them, and an interstitial lies beside its partner or on an atom beside it. A binding energy is the separate parts' energy less the pair's, so it's positive where they attract. At a fixed charge the parts share it in the cheapest way that their counted states allow, which may leave a hole (h⁺) or an electron (e⁻) to the crystal. At a given Fermi level each has its own stable charge, and electrons come and go at that level. A neutral defect is the lowest of its neutral state and its charged ones with their carriers given to the crystal, at the band's edge or self-trapped. Each charge has the lowest sites, shape and spin that were found for it, so a level may join states on unlike sites. Levels are thermodynamic. Stable charges, structures and unlabelled values are HSE06's. A level at or just beyond an edge is of a localised state, and may lie inside the real gap, above all where HSE06's is too narrow. Another functional's values are for the same charges, from its own valence band, and may lie outside its own gap. They're left out where no such state was obtained in it, or its lowest isn't counted. A state isn't counted if a carrier has over 30% of its weight spread on the far half of the atoms, so shallow, hydrogen-like levels are missing, and such a donor or acceptor shows as charged across the gap. Nor is one in which the host breaks down at an extreme charge, by joining its anions with more holes than the parts bring or by further atoms leaving their sites, though most that have a milder charge's shape do count, as do most pairs with v_O at +2. Such states weren't searched in full. A state's energy is its cell's less the perfect cell's, with its electrons exchanged at the valence band's top and no reservoir for its atoms. Its nearest atoms are in Å from its middle. An atom's moment is the spin in its share of the cell, which can be a neighbour's dangling bond's. A small v is a vacancy.", "notes_with_values_in_HSE06_unless_they_name_another_method": ["Some of these results are doubtful; see the notes after them."], "band_gap_eV": {"HSE06": 5.47, "PBE0": 6.21, "r2SCAN": 4.22}, "binding_energies": {"at_fixed_charge": [{"reaction": "P_Ge(+1) + Si_Ge(0) → P_Ge–Si_Ge(+1)", "binding_eV": {"HSE06": -0.05, "PBE0": -0.05, "r2SCAN": -0.04, "r2SCAN_in_the_large_cell": -0.04}}, {"reaction": "P_Ge(-1) + Si_Ge(0) → P_Ge–Si_Ge(-1)", "binding_eV": {"HSE06": 0.02, "PBE0": 0.02, "r2SCAN": 0.01, "r2SCAN_in_the_large_cell": 0.01}}], "by_fermi_level_in_HSE06": [{"fermi_level": "the host's own trapped hole's", "reaction": "P_Ge(+1) + Si_Ge(0) → P_Ge–Si_Ge(+1)", "binding_eV": {"HSE06": -0.05}}, {"fermi_level": "mid-gap", "reaction": "P_Ge(+1) + Si_Ge(0) → P_Ge–Si_Ge(+1)", "binding_eV": {"HSE06": -0.05}}, {"fermi_level": "the conduction band's bottom", "reaction": "P_Ge(-1) + Si_Ge(0) → P_Ge–Si_Ge(-1)", "binding_eV": {"HSE06": 0.02}}], "between_neutral_defects_in_HSE06": {"binding_eV": {"HSE06": -0.05}, "with_their_carriers_in_the_crystal": ["P_Ge–Si_Ge(+1)", "P_Ge(+1)"]}}, "stable_charges_in_HSE06": [1, -1], "charge_transition_levels": [{"transition": "(+1/-1)", "above_valence_band_eV": {"HSE06": 5.31, "PBE0": 5.7, "r2SCAN": 4.33, "r2SCAN_in_the_large_cell": 4.34}, "below_conduction_band_in_HSE06_eV": 0.16}], "levels_of_metastable_charges_between": [{"transition": "(0/-1)", "above_valence_band_eV": {"HSE06": 4.91, "r2SCAN": 3.98}, "below_conduction_band_in_HSE06_eV": 0.56}], "parts_alone": {"P_Ge": {"stable_charges_in_HSE06": [1, -1], "charge_transition_levels": [{"transition": "(+1/-1)", "above_valence_band_eV": {"HSE06": 5.34, "PBE0": 5.74, "r2SCAN": 4.36, "r2SCAN_in_the_large_cell": 4.37}, "below_conduction_band_in_HSE06_eV": 0.12}], "levels_of_metastable_charges_between": [{"transition": "(0/-1)", "above_valence_band_eV": {"HSE06": 4.22, "r2SCAN": 3.3}, "below_conduction_band_in_HSE06_eV": 1.24}]}, "Si_Ge": {"stable_charges_in_HSE06": [0], "charge_transition_levels": []}}, "states": [{"method": "HSE06", "charge": 1, "stable_for_fermi_levels_eV": [0.0, 5.31], "net_spin_μB": 0, "structure": "One P lies on a 4-fold site of Ge, with 4 O at 1.53 Å. One Si lies on a 4-fold site of Ge, with 4 O at 1.60 to 1.69 Å. Those two atoms are 3.05 Å apart.", "energy_eV": {"HSE06": 7190.356}, "of_which_Kumagai_Oba_correction_eV": 0.167, "nearest_atoms": ["P 0.74 -0.96 -0.92", "Si -0.74 0.96 0.92", "O 2.16 -0.72 -1.45", "O 0.72 -1.99 0.22", "O -0.10 -1.46 -2.11", "O 0.20 0.35 -0.34", "O -1.63 2.13 0.29", "O -1.68 -0.22 1.47", "O 0.25 1.46 2.10"]}, {"method": "HSE06", "charge": 0, "stable_for_fermi_levels_eV": null, "net_spin_μB": 1, "structure": "One P lies on a 4-fold site of Ge, with 4 O at 1.48 to 1.56 Å. One Si lies on a 4-fold site of Ge, with 4 O at 1.61 to 1.65 Å. Those two atoms are 3.05 Å apart. Of the host's other atoms, these have drawn apart: Ge–O from 1.75 to 2.28 Å. Its largest moments, in μB, are 0.45 on Ge and 0.14 on O.", "energy_eV": {"HSE06": 7196.066}, "of_which_Kumagai_Oba_correction_eV": 0}, {"method": "HSE06", "charge": -1, "stable_for_fermi_levels_eV": [5.31, 5.47], "net_spin_μB": 0, "structure": "One O lies between the sites, with 1 P at 1.55 Å and 1 Ge at 1.79 Å. One O lies between the sites, with 1 P at 1.48 Å, 1 Ge at 2.05 Å and 6 O at 2.38 to 2.62 Å. One P lies 0.86 Å from a 4-fold site of Ge, with 4 O at 1.48 to 1.56 Å. One Si lies on a 4-fold site of Ge, with 4 O at 1.60 to 1.63 Å. A 2-fold site of O is empty, 1.71 Å from the O, 3.83 Å from the O and 2.55 Å from the P. A 2-fold site of O is empty, 1.13 Å from the O, 1.39 Å from the O and 1.33 Å from the P. The two empty sites are 2.79 Å apart.", "energy_eV": {"HSE06": 7200.975}, "of_which_Kumagai_Oba_correction_eV": 0.265, "nearest_atoms": ["O -0.73 -0.41 -0.69", "O 0.45 0.97 0.85", "P -0.84 0.24 0.71", "Si 3.34 -0.12 0.40", "Ge -3.67 -0.77 -1.43", "O -2.07 1.18 0.79", "O -1.18 -0.87 1.74", "O 2.95 1.31 1.01", "O 4.81 0.03 -0.26", "O 3.33 -1.19 1.62", "O 2.30 -0.67 -0.74", "Ge 0.81 -0.62 -1.59", "Ge 1.75 1.78 2.21", "O 0.81 0.71 3.23"], "next_state_found": {"method": "HSE06", "higher_by_eV": {"HSE06": 0.07}, "net_spin_μB": 0, "structure": "One O lies between the sites, with 1 P at 1.55 Å and 1 Ge at 1.80 Å. One O lies between the sites, with 1 P at 1.49 Å, 1 Ge at 2.07 Å and 6 O at 2.38 to 2.66 Å. One P lies 0.89 Å from a 4-fold site of Ge, with 4 O at 1.49 to 1.56 Å. One Si lies on a 4-fold site of Ge, with 4 O at 1.61 to 1.66 Å. A 2-fold site of O is empty, 1.72 Å from the O, 3.84 Å from the O and 2.57 Å from the P. A 2-fold site of O is empty, 1.14 Å from the O, 1.34 Å from the O and 1.29 Å from the P. The two empty sites are 2.79 Å apart."}}], "search": {"charges_tried": [-3, -2, -1, 0, 1], "r2SCAN_relaxations_in_the_small_cell": 312, "r2SCAN_relaxations_in_the_main_cell": 24, "HSE06_relaxations": 8}, "host_crystal": {"lattice": "relaxed in r²SCAN", "primitive_cell_Å": ["4.9865 0.0000 0.0000", "-2.4932 4.3184 0.0000", "0.0000 0.0000 5.6772"], "atoms_Å": ["Ge 2.2495 0.0000 1.8924", "Ge -1.1247 1.9481 3.7848", "Ge 1.3685 2.3703 0.0000", "O -1.2737 3.0090 2.4028", "O 0.5242 1.7109 4.2952", "O 0.7495 3.9169 0.5104", "O 3.2427 0.4015 3.2744", "O 1.2196 1.3094 1.3820", "O 3.0174 2.6075 5.1668"], "static_permittivity_in_r2SCAN_xx_yy_zz": [5.9, 5.9, 6.0], "supercells": {"small": {"atoms": 72, "nearest_image_Å": 10.3}, "main": {"atoms": 126, "nearest_image_Å": 12.4, "matrix": [[0, 1, -2], [2, -1, 0], [-3, -2, 0]], "k_point": [0.23, 0.353, -0.208]}, "large": {"atoms": 270, "nearest_image_Å": 16}}}, "notes_on_the_results": {"notes_with_values_in_HSE06_unless_they_name_another_method": ["P_Ge–Si_Ge(-1) has rearranged so that its parts' sites are 4.99 Å apart, against 3.16 Å for the nearest such sites, so its binding and levels aren't those of a plain pair on nearest sites. One on neighbouring sites was 0.07 eV higher.", "P_Ge–Si_Ge(-1) has more of the host's atoms off their sites than at +1, so its further carriers may be held by the rearranged host as much as by the defect.", "P_Ge(-1) has more of the host's atoms off their sites than at +1, so its further carriers may be held by the rearranged host as much as by the defect.", "In HSE06 the host traps a hole by itself, 0.03 eV from the band's edge, so a further one that a defect holds no more than 0.05 eV deeper isn't counted."]}, "run_times": ["search of many r²SCAN relaxations, four at a time, in the small cell, 8 runs (72 atoms): 792 to 1,812 s each on 16 vCPUs (AMD EPYC).", "r²SCAN relaxation, in the main cell, 25 runs: 32 to 302 s each on 8 vCPUs (AMD EPYC).", "HSE06 band edges, in the primitive cell (9 atoms): 16 s on 32 vCPUs (AMD EPYC).", "r²SCAN band edges, in the primitive cell, 2 runs (9 atoms): 5 to 15 s each on 32 vCPUs (AMD EPYC).", "HSE06 relaxation, in the main cell, 9 runs: 5 to 11 s each on one H100.", "r²SCAN relaxation, in the large cell, 3 runs: 4 to 6 s each on one H100.", "PBE0 relaxation, in the main cell, 3 runs: 5 to 6 s each on one H100.", "PBE0 band edges, in the primitive cell (9 atoms): 15 s on 32 vCPUs (AMD EPYC)."]}